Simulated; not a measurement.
{"property": "how strain changes a hop's barrier", "host": "zinc-blende InP", "formula": "InP", "defect": "an interstitial Sb", "symbol": "Sb_i", "method": "Plane-wave PAW DFT, in a supercell of 256 sites with one k-point away from Γ, Gaussian smearing of 0.01 eV and no symmetry, at 0 K and without vibrations, dispersion or spin–orbit coupling. The starts are the lowest form and the highest saddle of the lowest path for long-range travel that a search with elastic bands had found in r²SCAN, without strain and with an older build. r²SCAN relaxed the atoms to 0.005 eV/Å without strain, and to 0.01 at each strain of the series. The saddle, to twice those forces, came from a minimum-mode search that tested its curvature and order once but not its ends, and was mostly followed by relaxations across that mode and our own Newton steps along it. HSE06 and PBEsol each moved the atoms again, without strain. Each method has its own lattice and elastic constants, and its cutoff's middle is 450 eV in r²SCAN, 390 eV in HSE06 and 390 eV in PBEsol. Each relaxed cell was searched for lower electronic states. A strained one starts from the unstrained structure and magnetic order, so another form may come lower under strain. Dipoles come from the stress less the perfect supercell's, averaged over the defect's own symmetry. Charged formation energies have Kumagai and Oba's correction, with r²SCAN's static permittivity and its slope in the strain. Their dipoles take the band edge's own slope, in place of the program's estimated offset. A barrier is a plain difference of energies.", "known_error": "This kind missed its check against measurements. The main methods missed five measured migration volumes, all small, by 93% of their mean size on average. Only one was in a host with a gap, germanium, where r²SCAN has the right sign but over twice the size. No saddle's anisotropy was checked. A migration volume can depend on the supercell's size, mostly in oxides and Ge. In r²SCAN a larger supercell changed 13 of 77 migration volumes by over 10% and 0.5 Å³, with a median of 19% among those. Ten of them were among the 32 in oxides, and two among the five in Ge.", "definitions": "Strain and stress are positive in tension. The conventional cell's a lies along x and its b in the plane of x and y, and tensors are listed as xx, yy, zz, yz, xz and xy. The elastic dipole is minus the formation energy's slope in the strain, with the atoms' chemical potentials fixed. The relaxation volume is that energy's slope in the pressure, where 1 Å³ is 6.24 meV/GPa. It's the crystal's change of volume at a fixed number of sites. An atom's listed neighbours are only its nearest, and may leave out bonds that are over about a tenth longer. A charged defect's values depend on where its electrons go, and have the Fermi level tied to the valence band's top unless they name the conduction band. Where a strain splits either edge, dipoles and slopes take its mean. The barrier is the saddle's energy over the lowest form's, which needn't lie beside it, and leaves out the defect's formation. The migration dipole is the saddle's less the mean over the lowest form's orientations, and a positive migration volume means that pressure raises the barrier. Under biaxial strain the crystal is a film on the named plane with a free face, and under uniaxial stress a bar along the named direction with free sides, both by linear elasticity. Planes or directions that are alike in r²SCAN are listed apart where another method tells them apart. They may be alike only by chance. Otherwise that method's state has less symmetry, or a slight distortion was averaged away in r²SCAN, and then which of them is singled out is arbitrary. Slopes are for the printed orientation under each equivalent plane or direction. The series takes at each sign the one that lowers the energy most, as if the defect could turn, and does so for the form and the saddle separately, so it gives the easiest copy of this hop, which needn't be enough for long-range travel. The barrier's slopes hold only while a strain splits the lowest form's orientations by less than kT.", "notes": ["In its lowest form the added Sb has taken a site of P, and the lattice nearby has made room for the P that it ousted.", "Another saddle on the path lay within 0.15 eV of this one, and could become the highest under strain.", "Another path's top lay within 0.15 eV of this saddle, and could come lower under strain.", "This charge needn't be the stable one at a given Fermi level."], "host_crystal": {"space_group": "F-43m", "a_b_c_Å": {"r²SCAN": [5.907, 5.907, 5.907], "HSE06": [5.902, 5.902, 5.902], "PBEsol": [5.878, 5.878, 5.878]}, "volume_per_atom_Å3": {"r²SCAN": 25.76, "HSE06": 25.7, "PBEsol": 25.39}, "bulk_modulus_GPa": {"r²SCAN": 68, "HSE06": 69, "PBEsol": 67}, "elastic_constants_in_r²SCAN_GPa": {"C11": 98, "C12": 53, "C44": 46}, "band_gap_eV": {"r²SCAN": 1.03, "HSE06": 1.36, "PBEsol": 0.57}, "gap_under_pressure_meV_per_GPa": {"r²SCAN": 85.5, "HSE06": 88.5, "PBEsol": 80.2}}, "lowest_form": {"charge": 1, "net_spin_μB": 0, "structure_in_r²SCAN": {"point_group_within_0.04_Å": "1", "in_words": "One Sb has 1 P at 2.56 Å and 3 In at 2.78 to 2.88 Å, and lies 0.20 Å from a site of P, which in the perfect crystal has 4 neighbours at a mean 2.56 Å. One P lies between the sites, with 1 P at 2.18 Å, 1 In at 2.44 Å and 1 Sb at 2.56 Å. One In has 3 P at 2.44 to 2.47 Å, and lies 1.05 Å from a site of In, which in the perfect crystal has 4 neighbours at a mean 2.56 Å. The host's other largest moves are P by 0.55 Å, P by 0.42 Å, In by 0.34 Å and In by 0.33 Å.", "nearest_atoms_Å": ["P -0.23 1.07 0.61", "In -0.53 0.18 -1.64", "Sb 0.76 -1.25 1.03", "P -2.20 1.74 1.27", "P -2.20 -1.47 -2.32", "P 1.14 1.77 -2.53", "In -0.81 -2.95 2.56", "In 2.51 0.27 2.58", "In 2.37 -2.79 -0.79", "In 2.54 0.11 -3.82"]}, "Bader_charges_and_volumes_in_r²SCAN": "Sb -0.32 e and 36.0 Å³; P -0.50 e and 23.5 Å³; In +0.85 e and 22.9 Å³; the perfect host's In +0.98 e and 21.6 Å³; the perfect host's P -0.98 e and 30.0 Å³", "elastic_dipole_eV": {"r²SCAN": [13.3, 13.4, 21.8, 2.9, -3.4, 2.6], "HSE06": [13.1, 13.2, 22.0, 2.8, -3.3, 2.6], "PBEsol": [12.4, 12.5, 20.1, 2.7, -3.2, 2.1]}, "relaxation_volume_Å3": {"r²SCAN": 37.9, "HSE06": 37.2, "PBEsol": 36.0}, "relaxation_volume_with_the_Fermi_level_at_the_conduction_band_Å3": {"r²SCAN": 51.6, "HSE06": 51.4, "PBEsol": 48.8}}, "saddle": {"charge": 1, "net_spin_μB": 0, "structure_in_r²SCAN": {"point_group_within_0.04_Å": "m", "in_words": "One Sb lies between the sites, with 1 P at 2.41 Å, 1 In at 2.70 Å and 1 In at 2.86 Å. One P lies between the sites, with 1 Sb at 2.41 Å and 2 In at 2.56 Å. A site of P, which in the perfect crystal has 4 neighbours at a mean 2.56 Å, is empty, with 2 In at 2.77 Å and 2 In at 3.17 to 3.31 Å from its middle. The host's other largest moves are In by 0.79 Å, In by 0.62 Å and P by 0.34 Å.", "nearest_atoms_Å": ["P 0.51 -0.98 0.51", "Sb -0.32 1.12 -0.32", "In -1.75 -1.83 1.36", "In 1.36 -1.83 -1.75", "In -2.20 1.55 -2.20", "In 1.67 1.61 1.67", "P -3.37 -0.27 -3.37"]}, "Bader_charges_and_volumes_in_r²SCAN": "Sb +0.09 e and 31.9 Å³; P -0.83 e and 27.0 Å³", "elastic_dipole_eV": {"r²SCAN": [15.4, 14.1, 15.4, 0.0, 6.1, 0.0], "HSE06": [15.1, 13.8, 15.1, 0.0, 6.1, 0.0], "PBEsol": [13.9, 12.2, 13.9, 0.3, 5.8, 0.3]}, "relaxation_volume_Å3": {"r²SCAN": 35.1, "HSE06": 33.9, "PBEsol": 32.0}, "relaxation_volume_with_the_Fermi_level_at_the_conduction_band_Å3": {"r²SCAN": 48.8, "HSE06": 48.1, "PBEsol": 44.9}}, "hop": {"largest_moves_between_its_ends": "P by (-0.4, -2.3, 0.8) Å, Sb by (1.0, -2.2, 0.4) Å and In by (-0.2, 0.0, 1.3) Å", "barrier_eV": {"r²SCAN": 1.05, "HSE06": 1.1, "PBEsol": 0.89}, "migration_dipole_eV": {"r²SCAN": [-0.8, -2.0, -0.8, 0.0, 6.1, 0.0], "HSE06": [-1.0, -2.3, -1.0, 0.0, 6.1, 0.0], "PBEsol": [-1.1, -2.8, -1.1, 0.3, 5.8, 0.3]}, "migration_volume_Å3": {"r²SCAN": -2.8, "HSE06": -3.3, "PBEsol": -3.9}, "slopes_of_the_barrier": {"meV_per_%_of_biaxial_strain": {"(0 0 1), (1 0 0)": {"r²SCAN": 20, "HSE06": 23, "PBEsol": 26}, "(0 1 0)": {"r²SCAN": -6, "HSE06": -5, "PBEsol": -9}}, "meV_per_%_of_strain_under_uniaxial_stress": {"[1 1 0], [0 1 1]": {"r²SCAN": 10, "HSE06": 11, "PBEsol": 10}, "[1 -1 0], [0 1 -1]": {"r²SCAN": 9, "HSE06": 11, "PBEsol": 16}, "[1 0 -1]": {"r²SCAN": 59, "HSE06": 59, "PBEsol": 54}, "[1 0 1]": {"r²SCAN": -65, "HSE06": -64, "PBEsol": -63}}}, "classical_rates_with_an_assumed_prefactor_of_1e13_per_s": {"at_400_°C": {"log10_of_hops_per_s": {"r²SCAN": 5.1, "HSE06": 4.7, "PBEsol": 6.4}, "factor_at_1_GPa_of_pressure": {"r²SCAN": 1.4, "HSE06": 1.4, "PBEsol": 1.5}, "range_of_the_methods_in_decades": 1.6}}}, "agreement_of_the_methods": "Each of the defect's volumes and slopes has 3 methods. Of the 11 that aren't close to zero, they agree on every sign, and their range is a median 9% of the largest size.", "series_in_r²SCAN": {"hydrostatic_pressure": {"volume_change_%": [-1.5, 0.0, 1.5], "pressure_GPa": [1.06, 0.0, -0.99], "lowest_form": {"mean_distance_from_Sb_to_its_1_nearest_P_Å": [2.553, 2.562, 2.57]}, "saddle": {"mean_distance_from_Sb_to_its_1_nearest_P_Å": [2.407, 2.409, 2.411]}, "barrier_eV": [1.035, 1.053, 1.071]}, "biaxial_strain_on_(0 0 1)_unless_another_is_named": {"strain_%": [-2.0, -1.0, 0.0, 1.0, 2.0], "stress_GPa": [-1.98, -0.96, 0.0, 0.9, 1.75], "volume_change_per_unit_strain": 0.91, "lowest_form": {"plane": ["(0 0 1)", "(0 0 1)", null, "(1 0 0)", "(1 0 0)"], "mean_distance_from_Sb_to_its_1_nearest_P_Å": [2.535, 2.549, 2.562, 2.564, 2.568]}, "saddle": {"plane": ["(0 0 1)", "(0 0 1)", null, "(0 1 0)", "(0 1 0)"], "mean_distance_from_Sb_to_its_1_nearest_P_Å": [2.397, 2.405, 2.409, 2.407, 2.408]}, "barrier_eV": [1.205, 1.137, 1.053, 1.105, 1.155]}, "uniaxial_stress_along_[1 1 0]_unless_another_is_named": {"strain_%": [-1.0, 0.0, 1.0], "stress_GPa": [-0.94, 0.0, 0.91], "volume_change_per_unit_strain": 0.45, "lowest_form": {"direction": ["[1 -1 0]", null, "[1 0 -1]"], "mean_distance_from_Sb_to_its_1_nearest_P_Å": [2.552, 2.562, 2.567]}, "saddle": {"direction": ["[1 0 -1]", null, "[1 0 1]"], "mean_distance_from_Sb_to_its_1_nearest_P_Å": [2.408, 2.409, 2.404]}, "barrier_eV": [1.079, 1.053, 1.054]}}, "run_times": ["r²SCAN relaxation and search for lower states of the perfect supercell, in the DFT code (256 atoms): 167 s on 32 vCPUs (AMD EPYC).", "r²SCAN relaxation and search for lower states, in the DFT code (257 atoms): 397 s on 32 vCPUs (AMD EPYC 9755).", "r²SCAN relaxations and searches for lower states under strain of the perfect supercell, in the DFT code, 7 runs (256 atoms): 262 to 556 s each on 32 vCPUs (AMD EPYC).", "r²SCAN relaxations and searches for lower states under strain, in the DFT code (257 atoms): 2,523 s on 32 vCPUs (AMD EPYC 9755).", "r²SCAN saddle search and search for lower states, in the DFT code (257 atoms): 2,135 s on 32 vCPUs (AMD EPYC 9755).", "r²SCAN saddle searches and searches for lower states under strain, in the DFT code (257 atoms): 8,760 s on 32 vCPUs (AMD EPYC 9755).", "HSE06 relaxation and search for lower states of the perfect supercell, in the DFT code (256 atoms): 72 s on one H200.", "HSE06 relaxation and search for lower states, in the DFT code (257 atoms): 85 s on one H100.", "HSE06 saddle search and search for lower states, in the DFT code (257 atoms): 93 s on one H100.", "PBEsol relaxation and search for lower states of the perfect supercell, in the DFT code (256 atoms): 129 s on 32 vCPUs (AMD EPYC).", "PBEsol relaxation and search for lower states, in the DFT code (257 atoms): 271 s on 32 vCPUs (AMD EPYC 9755).", "PBEsol saddle search and search for lower states, in the DFT code (257 atoms): 315 s on 32 vCPUs (AMD EPYC 9755)."]}